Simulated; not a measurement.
{"formula": "Li2ZrSnSe4", "space_group": "P2/m", "property": "electric field gradients and quadrupole couplings", "method": {"name": "r²SCAN", "program": "our DFT code", "known_error": "In our tests on 74 crystals, 83 quadrupole couplings of various elements lay typically 10% from the measured ones, and within 25% four times in five, though small ones can be far off."}, "notes": ["The gradients are for atoms at rest. Vzz is the tensor's principal value of largest size. A coupling is the size of eQVzz/h, for the isotope's tabulated quadrupole moment Q (Stone, IAEA, INDC(NDS)-0833, 2021). A site's number counts its element's sites in the structure's order.", "Spin–orbit coupling is left out, which can move the gradients at and beside Sn. In our tests it moved some heavy elements' by next to nothing, and Bi's in Bi₂Se₃ by over half."], "caution": "Some of these results are doubtful; see the notes after them.", "values": {"sites": {"Li1": {"Vzz_1e21_V_per_m2": 0.05, "asymmetry": 0.1, "Vzz_axis": "towards a neighbouring Se", "isotope": "7Li", "quadrupole_coupling_size_MHz": 0.044, "highest_NQR_line_MHz": 0.022}, "Li2": {"Vzz_1e21_V_per_m2": 0.02}, "Zr": {"Vzz_1e21_V_per_m2": -5.99, "asymmetry": 0.04, "isotope": "91Zr", "quadrupole_coupling_size_MHz": 25.5, "highest_NQR_line_MHz": 7.65}, "Sn": {"Vzz_1e21_V_per_m2": 2.21, "asymmetry": 0.1}, "Se1": {"Vzz_1e21_V_per_m2": 3.52, "asymmetry": 0.75}, "Se2": {"Vzz_1e21_V_per_m2": -6.81, "asymmetry": 0.84}}}, "structure": {"cell": {"a": 6.781, "b": 3.948, "c": 7.136, "beta": 109.93}, "sites": [["Li", "1a", 0, 0, 0], ["Li", "1f", 0, 0.5, 0.5], ["Zr", "1e", 0.5, 0.5, 0], ["Sn", "1g", 0.5, 0, 0.5], ["Se", "2m", 0.2566, 0, 0.7641], ["Se", "2n", 0.2502, 0.5, 0.2226]], "relaxed_in": "r²SCAN", "starting_structure": "a calculated one from the Alexandria database"}, "ground_state": {"method": "r²SCAN", "program": "our DFT code", "energy_above_hull_meV_per_atom": 55, "magnetic_order": "none"}, "repeats": [{"of": "a calculation of field gradients", "report": ["Electric field gradients at Li, by VASP in r²SCAN, for the crystal at rest. Vzz is the tensor's principal value of largest size, in 10²¹ V/m², and η its asymmetry. C_Q is the size of eQVzz/h, for ⁷Li, which has spin 3/2 and Q = −40 mb. Every atom is held where it was in our DFT code's calculation of the field gradients.", "Li1: Vzz = +0.044 towards a neighbouring Se and η = 0.21, so ⁷Li has C_Q = 0.043 MHz and its NQR line at 0.022 MHz.", "Li2: Vzz = +0.024 along a and η = 0.34, so ⁷Li has C_Q = 0.024 MHz and its NQR line at 0.012 MHz.", "Of these sites Li1 counts, since its gradient is the largest.", "Vzz at other sites: Zr −5.82, Sn +2.09, Se1 +3.25 (with η = 0.82, so of unsure sign), Se2 −6.40 (with η = 0.87, so of unsure sign).", "Spin–orbit coupling is left out, which can move the gradients at and beside Sn.", "In our tests in r²SCAN, gradients of under 10²¹ V/m² differed between the two codes by 0.09 × 10²¹ or more at one site in ten.", "The number of sites follows from the structure, which the repeat holds, so it isn't checked."]}], "notes_on_the_results": {"notes": ["At Zr, Sn, Se1 and Se2, a coarser mesh of k-points may change the gradient by up to a quarter, or by 0.04 × 10²¹ V/m² where it is small.", "At Li2 the asymmetry comes out as 0.65, with Vzz at 64° to its shortest bond (to Se), and 7Li's coupling and highest NQR line as 0.024 and 0.013 MHz. Only Vzz is given as a value, and it shows only that the gradient is near zero, since in a metal so small a one may be mostly the k-mesh's noise.", "Where the asymmetry is near 1, Vzz's sign and axis say little."]}, "run_times": {"this_property": ["Our DFT code, r²SCAN single point with electric field gradients, 2 runs (8 atoms): 23 s (1,008 k-points) and 41 s (2,244 k-points) on 16 vCPUs (Intel Xeon)."]}}